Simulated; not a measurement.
{"formula": "ScAg2Si2", "space_group": "I4/mmm", "property": "electric field gradients and quadrupole couplings", "method": {"name": "r²SCAN", "program": "dft", "known_error": "In our tests on 74 crystals, 83 quadrupole couplings of various elements lay typically 10% from the measured ones, and within 25% four times in five, though small ones can be far off."}, "notes": ["The gradients are for atoms at rest. Vzz is the tensor's principal value of largest size. A coupling is the size of eQVzz/h, for the isotope's tabulated quadrupole moment Q (Stone, IAEA, INDC(NDS)-0833, 2021)."], "caution": "Some of these results are doubtful; see the notes after them.", "structure": {"cell": {"a": 4.003, "c": 10.865}, "sites": [["Sc", "2a", 0, 0, 0], ["Ag", "4d", 0, 0.5, 0.25], ["Si", "4e", 0, 0, 0.3971]], "relaxed_in": "r²SCAN", "starting_structure": "a calculated one from the Open Quantum Materials Database"}, "values": {"sites": {"Sc": {"Vzz_1e21_V_per_m2": 1.17, "asymmetry": 0.0, "Vzz_axis": "along c", "isotope": "45Sc", "quadrupole_coupling_size_MHz": 6.25, "highest_NQR_line_MHz": 1.34}, "Ag": {"Vzz_1e21_V_per_m2": -2.42, "asymmetry": 0.0}, "Si": {"Vzz_1e21_V_per_m2": -0.25, "asymmetry": 0.0}}}, "ground_state": {"method": "r²SCAN", "program": "dft", "energy_above_hull_meV_per_atom": 100, "magnetic_order": "none"}, "notes_on_the_results": {"notes": ["At Ag and Si, a coarser mesh of k-points may change the gradient by up to a quarter, or by 0.04 × 10²¹ V/m² where it is small."]}, "run_times": {"this_property": ["r²SCAN single point with electric field gradients, 2 runs (5 atoms): 8 s (2,048 k-points) and 28 s (4,608 k-points) on 4 vCPUs."]}}